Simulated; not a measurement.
{"formula": "CaV0.75Ti0.25O3", "space_group": "Pnma", "property": "random alloy", "of": {"alloy": "CaV1-xTixO3", "x": 0.25}, "method": {"name": "r²SCAN+U (U = 1.4 eV on Ti and 1 eV on V) on a special quasirandom cell of 80 atoms, at 0 K and without the entropy of mixing; the gap is HSE06's without spin–orbit coupling, from that cell's highest filled level to its lowest empty one", "program": "The DFT code, and icet 4.0 for the arrangement", "known_error": "In our tests on seven magnetic oxides of Ti or V, HSE06's gap was 0.9 to 2.2 eV wider than the measured one."}, "notes": ["The gap is that of one small arrangement, whose outermost levels may lie on a few atoms, so it can differ in a larger cell.", "In our tests two codes' mixing energies differed by up to 1.3 meV per atom, which here would be 0.03 eV in the interaction parameter.", "HSE06 can hold up the moments of an open d shell, and open a false gap in a compound that is really a metal, or make a real gap far too wide.", "r²SCAN+U can choose the wrong magnetic order for an end member, or give one to a crystal that really has none.", "The cell holds only 4 Ti atoms, so it is a rough stand-in for a random alloy.", "The distances are means over each shared site's 6 nearest atoms.", "The formation energy is relative to fcc Ca, Ti's fitted energy, V's fitted energy and O₂'s fitted energy."], "caution": "Some of these results are doubtful; see the notes after them.", "structure": {"cell": {"a": 5.353, "b": 7.636, "c": 5.322}, "sites": [["Ca", "4c", 0.0376, 0.25, 0.4943], [{"V": 0.75, "Ti": 0.25}, "4a", 0, 0, 0], ["O", "4c", 0.4829, 0.25, 0.5706], ["O", "8d", 0.2166, 0.5363, 0.7035]], "relaxed_in": "r²SCAN+U", "starting_structure": "one between the relaxed CaVO3 and CaTiO3, both begun in the structure of CaVO3, which is a calculated one from the Materials Project"}, "values": {"band_gap_eV": 1.74, "mixing_energy_meV_per_atom": 1.3, "interaction_parameter_eV_per_shared_site": 0.034, "formation_energy_eV_per_atom": -3.07, "net_spin_moment_μB_per_atom": 0.0, "mean_sizes_of_spin_moments_in_atomic_spheres_μB": {"V": 0.75}, "density_g_per_cm3": 4.22, "volume_Å3_per_atom": 10.88, "volume_above_vegards_law_percent": 0.1, "mean_nearest_neighbour_distances_Å": {"V–O": 1.93, "Ti–O": 1.95}}, "ground_state": {"method": "r²SCAN+U", "program": "dft", "energy_above_hull_meV_per_atom": 4}, "notes_on_the_results": {"notes": ["Those differ slightly, which adds to the error of any difference between the runs, and can by itself fail a check.", "The cell's spins were started in the antiferromagnetic order that was found for CaVO3, with its ions' orbitals filled as in the end members. No other start was tried, so a lower state may exist, and a real alloy's spins may be disordered. The mixing energy is taken from each end member's own lowest state, which for CaTiO3 has no moments.", "A U can give moments to a compound with one d electron that really has none, as it does the metal SrVO₃, and VO₂, whose ions really pair. An end member here has similarly small moments, so the alloy's values may share that doubt.", "The structure is the supercell's average, in CaVO3's symmetry, and the atoms lie up to 0.09 Å from its sites. A learned potential took the relaxation's first steps, and DFT finished it."]}, "run_times": {"this_property": ["r²SCAN+U single point, 5 runs (20 atoms): from 13 s (150 k-points, light settings) to 21 s (36 k-points, spin-polarised) on 4 vCPUs (AMD EPYC), summing to 77 s.", "r²SCAN+U single point, 22 runs (spin-polarised): from 10 s (20 atoms, 192 k-points, light settings) to 60 s (40 atoms, 96 k-points, light settings) on 16 vCPUs, summing to 9.4 min.", "r²SCAN+U search for the lowest filling of the orbitals, 2 runs (20 atoms, 18 k-points, spin-polarised, light settings): 15 s to 5.1 min each on 4 vCPUs (AMD EPYC).", "r²SCAN+U relaxation, 2 runs (20 atoms, spin-polarised): 18 s (96 k-points, 10 steps) and 42 s (200 k-points, 8 steps) on 16 vCPUs (AMD EPYC).", "r²SCAN+U single point with band energies, 3 runs (20 atoms, 200 k-points, spin-polarised): from 16 s (bands at 10 k-points) to 32 s (bands at 181 k-points) on 16 vCPUs (AMD EPYC), summing to 73 s.", "The learned potential PET-MAD, first guess at the structure, which DFT may not use (20 atoms): 13 s on 4 vCPUs (AMD EPYC).", "r²SCAN+U single point, 2 runs (20 atoms): 33 s (36 k-points, spin-polarised) and 49 s (200 k-points) on 4 vCPUs (Intel Xeon).", "r²SCAN+U relaxation (20 atoms, 36 k-points, 5 steps): 31 s on 4 vCPUs (Intel Xeon).", "r²SCAN+U single point with band energies, 2 runs (20 atoms, 200 k-points): 17 s (bands at 72 k-points) and 21 s (bands at 36 k-points) on 16 vCPUs (Intel Xeon).", "The learned potential PET-OMat, relaxations of the shaken end members, with the choice of their supercell (80 atoms): 48 s on 4 vCPUs (AMD EPYC).", "icet and the learned potential PET-OMat, search for a special quasirandom structure, and its relaxation to start DFT from (80 atoms): 31 s on 4 vCPUs (AMD EPYC).", "r²SCAN+U relaxation, unconverged (80 atoms, 3×3×3 k-mesh, spin-polarised, 6 steps): 14 min on 16 vCPUs (Intel Xeon).", "r²SCAN+U relaxation, unconverged (80 atoms, 3×3×3 k-mesh, spin-polarised, 6 steps): 95 min on 16 vCPUs (Intel Xeon).", "r²SCAN+U relaxation (80 atoms, 3×3×3 k-mesh, spin-polarised, 6 steps): 53 min on 16 vCPUs (Intel Xeon).", "r²SCAN+U single point (80 atoms, 48 k-points, spin-polarised): 31 min on 16 vCPUs (Intel Xeon).", "r²SCAN+U single point with band energies, 3 runs (80 atoms, 48 k-points, spin-polarised): from 34 min (bands at 29 k-points) to 52 min (bands at 121 k-points) on 16 vCPUs (Intel Xeon), summing to 2.1 h.", "HSE06 single point with band energies (80 atoms, 8 k-points, bands at 2 k-points, spin-polarised): 4.5 min on 32 vCPUs (Intel Xeon).", "Together these used 92 vCPU-hours.", "Its runs, timed or not, include those on its pure end members."]}}